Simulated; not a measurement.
{"material": "amorphous SiO₂/largely crystalline HfO₂ with an oxide layer of 50% La and 50% Pm", "family": "dipole layers between amorphous silica and largely crystalline hafnia", "design": {"dopant": "La", "codopant": "Pm", "share": 50}, "added_cations_1e14_per_cm2": {"La": 3.63, "Pm": 3.63}, "method": "Learned potentials made this structure. NEP89 quenched the two films, and PET-MAD relaxed them, and then, with every mass set to 25 u, melted the middle of the stack at 5000 K, held it at 3200 K for 4.5 ps, cooled it to 1400 K in 9 ps and then to 100 K, and relaxed it. r²SCAN in our DFT code at 500 eV (PAW, Γ point, dipole correction) then relaxed it for up to 12 steps, towards 0.12 eV/Å. Atoms tagged 0 stayed where the potentials put them, and those tagged 2 moved as one body. The undoped stacks' and crystalline oxides' values were calculated beforehand in our DFT code, with the same PAW files. A threshold shift is the vacuum step of a blank, which is the same stack with a layer of HfO₂, less this stack's. The learned potential is poor for open 4f shells, so it melted La in place of Pm, and only the DFT relaxation tells the two apart. There Pm is trivalent, with its 4f electrons held in the core, so their levels are left out of the gap.", "check_against_measurements": "This method missed its check: for six elements, differences between mean shifts were 0.32 V off, where 0.25 was allowed and predicting no change gives 0.44. That supports a large change's direction, and not its size. The other quantities are unchecked. No measured shift was compared for Pm.", "limits": "There is no silicon channel, gate metal or fixed charge, and the layer was put at the interface by hand. The potentials have no explicit long-range electrostatics. PET-MAD's energies favour large dipoles more than r²SCAN's do, so it probably exaggerates differences between layers. The slab's free faces can set its gap. The melt's height is fixed by an assumed volume for each oxide, which the added thickness mostly repeats.", "note": "This is one small glass. Its step scatters from glass to glass by 0.6 to 1.2 V, depending on the layer, so only the mean of many is a prediction. A state's shares are as our DFT code divides it among the atoms, and another division would give other shares.", "caution": "Some of these results are doubtful; see the notes after them.", "zero_of_the_shifts": "The blank only adds HfO₂ to HfO₂, which should shift nothing, yet its vacuum step lies 0.26 ± 0.05 V from that of the stack with no layer, for an unknown cause. So the zero of these shifts is unsure by about that much, and those from the blank were mostly more negative than the measured ones.", "threshold_shift_of_all_cells_V": {"mean": -0.675, "standard_error": 0.064, "cells": 128, "mean_from_the_stack_with_no_layer": -0.411}, "r2SCAN": {"vacuum_step_hafnia_less_silica_eV": -0.395, "slab_gap_eV": 4.2, "highest_filled_state_shares": {"O": 0.95, "Si": 0.0, "Hf": 0.04, "La": 0.0, "Pm": 0.0}, "lowest_empty_state_shares": {"O": 0.38, "Si": 0.02, "Hf": 0.13, "La": 0.44, "Pm": 0.03}, "threshold_shift_V": -0.974, "largest_force_left_eV_per_angstrom": 0.092, "dopants": {"La": {"effective_coordination_number": 4.69, "oxygen_bond_angstrom": 2.418, "share_of_its_oxygens_on_Si": 0.36, "share_of_its_oxygens_on_Hf": 0.64}, "Pm": {"effective_coordination_number": 4.81, "oxygen_bond_angstrom": 2.343, "share_of_its_oxygens_on_Si": 0.3, "share_of_its_oxygens_on_Hf": 0.75}}, "Si_O_Si_bridges": 42, "oxygens_on_one_Si": 12, "O_O_bonds": 0}, "structure_from_the_learned_potentials": {"cell_angstrom": [10.5, 10.5, 30.0], "elements": "O O Si O O O O Si Si O O Si O O O Si O O Si Si Si O O Si O O O Si O O Si Si O O O O O Si Si O O O Si Si O O Si O O Si O O O O O O O O O Si O Si Si O O O O Si Si O O Si Hf O O O Hf Hf O O O Hf O Hf O Hf Hf O O Hf Hf O O O O Hf O O O O Hf Hf O Hf Hf O O O O O O O O O Hf Hf Hf Hf O O O O O Hf O O Hf O O O O Hf O O O Hf Hf O O O Hf O O O La O O O Pm La O O O O Pm La O O O O La Pm O Pm", "tags": "10001011101011000110110111110011001110110101000100010101111001010000100011221212111121222222212221121212211211221112122212211111111212221122122111111111111111111111", "positions_angstrom": [[8.506, 1.603, 16.541], [0.514, 7.755, 8.256], [7.578, 5.099, 6.295], [5.448, 2.96, 7.649], [10.495, 10.346, 11.018], [6.96, 9.418, 6.078], [7.248, 9.264, 10.545], [7.238, 2.195, 11.648], [3.368, 0.097, 9.706], [1.35, 4.02, 5.71], [8.28, 9.614, 13.018], [0.034, 3.964, 6.695], [0.64, 2.352, 10.426], [9.378, 9.816, 15.339], [3.249, 5.728, 5.941], [6.077, 6.374, 8.548], [7.47, 6.648, 5.721], [9.782, 6.083, 9.919], [9.994, 1.255, 10.36], [3.808, 7.034, 6.705], [5.604, 4.566, 10.809], [5.068, 4.766, 12.337], [5.039, 7.69, 5.876], [1.62, 4.182, 14.922], [8.892, 4.884, 12.336], [4.737, 9.776, 9.932], [8.768, 1.763, 11.329], [3.987, 5.614, 13.256], [6.71, 7.757, 7.982], [0.316, 5.029, 7.886], [6.25, 10.371, 9.926], [1.36, 10.04, 11.812], [4.504, 6.445, 8.079], [2.979, 3.756, 7.782], [7.114, 2.296, 13.249], [2.59, 0.409, 11.108], [6.868, 3.599, 10.897], [4.164, 3.02, 8.606], [9.528, 6.099, 11.53], [1.196, 10.466, 13.347], [4.05, 3.232, 5.458], [1.872, 6.269, 9.906], [5.555, 2.891, 6.043], [7.49, 8.579, 11.997], [9.461, 0.794, 8.889], [3.743, 1.508, 9.014], [9.966, 0.881, 7.359], [6.23, 1.123, 10.957], [0.534, 10.145, 7.047], [2.902, 4.169, 6.19], [2.411, 9.718, 8.786], [6.022, 5.979, 10.121], [6.595, 4.036, 5.53], [2.318, 3.203, 16.0], [0.008, 2.388, 7.083], [6.672, 9.87, 15.063], [6.143, 8.14, 12.773], [3.224, 6.542, 12.177], [1.77, 8.516, 11.495], [0.559, 6.25, 8.897], [9.084, 4.483, 6.129], [8.104, 9.185, 14.602], [1.488, 8.949, 7.7], [4.373, 3.838, 10.006], [8.576, 0.774, 6.549], [6.12, 1.372, 5.868], [6.996, 5.216, 7.83], [7.029, 0.372, 6.804], [1.849, 6.922, 11.423], [2.605, 8.134, 6.814], [6.599, 0.377, 8.428], [6.583, 7.89, 6.357], [2.209, 1.833, 17.41], [0.122, 9.159, 20.621], [6.478, 5.542, 24.534], [1.559, 0.294, 22.728], [8.911, 3.725, 20.27], [2.67, 9.041, 23.01], [8.383, 5.577, 20.879], [9.336, 3.793, 22.53], [3.454, 0.547, 16.672], [1.472, 8.636, 19.144], [1.698, 0.283, 18.993], [1.643, 3.8, 20.229], [4.036, 2.045, 24.498], [5.489, 8.15, 14.769], [0.084, 0.291, 24.115], [4.089, 0.295, 22.534], [9.284, 2.044, 24.489], [2.673, 2.044, 23.019], [7.92, 5.542, 23.006], [9.283, 5.547, 24.485], [6.48, 9.037, 24.534], [5.681, 0.93, 19.547], [1.227, 2.042, 24.542], [5.335, 0.289, 24.119], [4.086, 3.791, 22.535], [2.866, 3.219, 18.785], [9.485, 0.698, 19.309], [6.805, 3.79, 22.727], [3.981, 7.127, 20.268], [5.333, 7.289, 24.112], [7.764, 2.117, 20.948], [5.334, 3.79, 24.12], [7.922, 2.041, 23.012], [0.044, 2.556, 20.755], [0.873, 5.418, 15.628], [1.556, 3.792, 22.729], [7.437, 3.545, 18.879], [7.939, 9.034, 20.897], [9.334, 7.291, 22.523], [6.806, 0.291, 22.725], [0.37, 6.93, 19.361], [5.2, 5.47, 19.421], [9.388, 0.01, 17.378], [0.081, 3.792, 24.118], [6.439, 6.56, 18.219], [2.67, 5.544, 23.012], [1.226, 5.545, 24.536], [9.338, 0.296, 22.527], [3.134, 7.733, 18.501], [4.084, 7.29, 22.528], [6.479, 2.038, 24.538], [7.559, 0.286, 20.007], [10.461, 4.305, 19.012], [2.449, 2.038, 20.975], [0.659, 0.664, 20.683], [8.615, 3.814, 15.214], [2.8, 8.742, 20.829], [3.882, 9.205, 14.767], [5.605, 8.056, 19.548], [0.081, 7.292, 24.11], [7.536, 10.008, 18.122], [1.553, 7.292, 22.718], [4.036, 9.04, 24.485], [7.92, 9.041, 23.004], [7.451, 3.309, 16.865], [2.695, 5.448, 20.84], [6.804, 7.291, 22.717], [1.228, 9.039, 24.534], [9.254, 7.499, 20.436], [9.285, 9.043, 24.48], [4.034, 5.545, 24.49], [0.624, 0.986, 16.491], [5.133, 3.15, 20.128], [8.514, 7.342, 11.813], [7.864, 7.593, 14.831], [5.656, 7.74, 16.788], [7.47, 5.324, 14.034], [2.267, 2.947, 11.931], [7.387, 5.401, 16.828], [4.921, 6.218, 14.397], [0.772, 3.243, 13.872], [2.838, 4.676, 13.872], [5.053, 9.708, 18.028], [1.686, 9.599, 15.428], [0.322, 8.842, 17.398], [0.544, 6.322, 12.168], [3.76, 1.997, 13.086], [8.279, 7.177, 18.687], [9.422, 1.87, 14.29], [9.979, 6.088, 17.325], [5.728, 2.808, 16.239], [5.047, 1.331, 14.624]]}, "structure_after_r2SCAN": {"cell_angstrom": [10.5, 10.5, 30.0], "elements": "O O Si O O O O Si Si O O Si O O O Si O O Si Si Si O O Si O O O Si O O Si Si O O O O O Si Si O O O Si Si O O Si O O Si O O O O O O O O O Si O Si Si O O O O Si Si O O Si Hf O O O Hf Hf O O O Hf O Hf O Hf Hf O O Hf Hf O O O O Hf O O O O Hf Hf O Hf Hf O O O O O O O O O Hf Hf Hf Hf O O O O O Hf O O Hf O O O O Hf O O O Hf Hf O O O Hf O O O La O O O Pm La O O O O Pm La O O O O La Pm O Pm", "tags": "10001011101011000110110111110011001110110101000100010101111001010000100011221212111121222222212221121212211211221112122212211111111212221122122111111111111111111111", "positions_angstrom": [[8.85, 1.821, 16.463], [0.514, 7.755, 8.256], [7.578, 5.099, 6.295], [5.448, 2.96, 7.649], [10.583, 10.223, 10.858], [6.96, 9.418, 6.078], [7.345, 9.194, 10.446], [7.291, 2.1, 11.606], [3.427, 0.063, 9.671], [1.35, 4.02, 5.71], [8.394, 9.73, 12.904], [0.034, 3.964, 6.695], [0.721, 2.264, 10.483], [9.525, 10.017, 15.208], [3.249, 5.728, 5.941], [6.077, 6.374, 8.548], [7.47, 6.648, 5.721], [9.81, 6.05, 9.915], [10.064, 1.19, 10.35], [3.808, 7.034, 6.705], [5.727, 4.503, 10.774], [5.269, 4.724, 12.317], [5.039, 7.69, 5.876], [1.788, 4.299, 14.839], [8.842, 4.944, 12.287], [4.782, 9.708, 9.847], [8.835, 1.676, 11.325], [4.186, 5.625, 13.169], [6.71, 7.757, 7.982], [0.316, 5.029, 7.886], [6.298, 10.292, 9.901], [1.408, 10.007, 11.743], [4.504, 6.445, 8.079], [2.979, 3.756, 7.782], [7.154, 2.203, 13.198], [2.697, 0.319, 11.094], [6.941, 3.47, 10.777], [4.164, 3.02, 8.606], [9.627, 6.091, 11.529], [1.184, 10.623, 13.206], [4.05, 3.232, 5.458], [1.913, 6.306, 9.848], [5.555, 2.891, 6.043], [7.675, 8.611, 11.93], [9.461, 0.794, 8.889], [3.743, 1.508, 9.014], [9.966, 0.881, 7.359], [6.272, 1.007, 10.966], [0.534, 10.145, 7.047], [2.902, 4.169, 6.19], [2.411, 9.718, 8.786], [6.088, 5.942, 10.107], [6.595, 4.036, 5.53], [2.487, 3.368, 15.948], [0.008, 2.388, 7.083], [6.809, 9.988, 14.956], [6.345, 8.123, 12.699], [3.392, 6.493, 12.048], [1.824, 8.452, 11.622], [0.559, 6.25, 8.897], [9.084, 4.483, 6.129], [8.263, 9.336, 14.498], [1.488, 8.949, 7.7], [4.432, 3.827, 10.003], [8.576, 0.774, 6.549], [6.12, 1.372, 5.868], [6.996, 5.216, 7.83], [7.029, 0.372, 6.804], [1.955, 6.867, 11.398], [2.605, 8.134, 6.814], [6.599, 0.377, 8.428], [6.583, 7.89, 6.357], [2.543, 1.942, 17.288], [0.479, 9.339, 20.444], [6.83, 5.732, 24.331], [1.911, 0.484, 22.525], [9.209, 3.925, 20.067], [3.022, 9.231, 22.807], [8.717, 5.78, 20.683], [9.688, 3.982, 22.326], [3.896, 0.74, 16.578], [1.824, 8.826, 18.963], [1.995, 0.462, 18.822], [1.953, 4.007, 20.02], [4.388, 2.234, 24.295], [5.644, 8.24, 14.668], [0.435, 0.48, 23.912], [4.441, 0.485, 22.331], [9.636, 2.234, 24.286], [3.025, 2.234, 22.816], [8.272, 5.731, 22.803], [9.635, 5.736, 24.282], [6.831, 9.227, 24.332], [5.966, 1.094, 19.328], [1.579, 2.232, 24.339], [5.686, 0.478, 23.916], [4.438, 3.981, 22.332], [3.176, 3.393, 18.613], [9.769, 0.826, 19.156], [7.157, 3.979, 22.524], [4.339, 7.319, 20.083], [5.685, 7.479, 23.909], [8.085, 2.287, 20.742], [5.686, 3.98, 23.917], [8.274, 2.231, 22.809], [0.352, 2.749, 20.495], [1.04, 5.567, 15.472], [1.908, 3.982, 22.526], [7.7, 3.776, 18.72], [8.292, 9.218, 20.706], [9.685, 7.48, 22.32], [7.158, 0.48, 22.522], [0.756, 7.11, 19.202], [5.524, 5.67, 19.218], [9.676, 0.164, 17.235], [0.433, 3.982, 23.915], [6.806, 6.751, 18.073], [3.022, 5.733, 22.809], [1.577, 5.734, 24.333], [9.689, 0.485, 22.324], [3.536, 8.027, 18.309], [4.436, 7.479, 22.325], [6.83, 2.228, 24.335], [7.841, 0.455, 19.828], [10.725, 4.541, 18.795], [2.748, 2.233, 20.781], [0.961, 0.855, 20.52], [8.73, 3.916, 14.959], [3.138, 8.922, 20.642], [4.056, 9.277, 14.649], [5.985, 8.231, 19.404], [0.433, 7.481, 23.907], [7.799, 10.176, 17.931], [1.904, 7.482, 22.515], [4.388, 9.23, 24.282], [8.272, 9.23, 22.801], [7.758, 3.494, 16.703], [3.041, 5.632, 20.634], [7.156, 7.481, 22.514], [1.58, 9.228, 24.332], [9.618, 7.702, 20.253], [9.637, 9.232, 24.277], [4.386, 5.734, 24.287], [0.954, 1.074, 16.357], [5.44, 3.328, 19.916], [8.789, 7.454, 11.813], [8.087, 7.748, 14.743], [5.938, 7.87, 16.655], [7.63, 5.572, 14.057], [2.467, 2.794, 11.976], [7.826, 5.607, 16.665], [5.123, 6.285, 14.288], [0.949, 3.331, 13.811], [3.04, 4.706, 13.797], [5.388, 9.834, 17.887], [1.89, 9.753, 15.239], [0.609, 8.953, 17.209], [0.673, 6.191, 12.129], [3.863, 1.864, 13.211], [8.646, 7.401, 18.509], [9.574, 1.991, 14.108], [10.309, 6.303, 17.241], [6.028, 3.037, 16.082], [5.367, 1.421, 14.647]]}, "notes_on_the_results": {"known_limit": "Where our DFT code holds a lanthanide's 4f shell in the core, it uses pslibrary's PAW files with an added f projector. That projector was set by agreement with VASP, so a repeat in VASP isn't wholly independent. "}, "run_times": ["melt and quench of 2 cells with the learned potential PET-MAD, 64 runs (164 atoms): 2,078 to 4,706 s each on 4 vCPUs (AMD EPYC, Intel Xeon).", "r²SCAN relaxation in our DFT code, 128 runs (164 atoms): 149 to 1,070 s each on 16 vCPUs (AMD EPYC, Intel Xeon).", "HSE06 single point in our DFT code, 4 runs (164 atoms): 526 to 915 s each on 16 vCPUs (AMD EPYC, Intel Xeon)."]}